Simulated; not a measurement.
{"formula": "ScIn2Al", "space_group": "P4/mmm", "property": "relaxed structure and formation energy", "method": {"name": "r²SCAN", "program": "dft", "known_error": "On alloys and other crystals with few anions or none in our tests, it missed measured formation enthalpies by 0.05 eV per atom and volumes by 1.5% on average. Its competing phases and elements may have used any of our builds. Put on one zero, their energies agreed within 0.13 meV per atom in nine of ten, but about one magnetic run in fifty ended in another state."}, "notes": ["A learned potential took the relaxation's first steps, and DFT finished it. No distortion of lower symmetry was looked for, except any that an order of spins or orbitals brings, so the crystal may be unstable against one.", "The hull is built from a list of measured and predicted phases of these elements, in the same method. Most of those were relaxed by a learned potential and then loosely by DFT, which in a few left the potential's cell as it was.", "In our tests the cohesive energies of 22 transition metals missed by 0.4 eV per atom on average, and a compound carries its elements' errors in proportion.", "The states at the Fermi level are averaged over about 0.1 eV.", "The formation energy is relative to hcp Sc (ferromagnetic in r²SCAN, unlike the real metal; the moments lower that metal by about 40 meV per Sc atom), tetragonal In and fcc Al.", "Our list of phases has no other structure of this formula, so none was compared."], "values": {"formation_energy_eV_per_atom": -0.367, "energy_above_hull_meV_per_atom": 57, "cohesive_energy_eV_per_atom": 3.47, "band_gap_eV": 0.0, "states_at_fermi_level_per_eV_per_atom": 0.43, "unenhanced_sommerfeld_coefficient_mJ_per_K2_per_mol_of_atoms": 1.01, "density_g_per_cm3": 6.06, "volume_Å3_per_atom": 20.66, "magnetic_order": "none", "dimensions_of_bonding": 3, "is_polar": false, "nearest_neighbours_Å": {"In–In": 3.08, "Sc–Al": 3.08}, "neighbours": {"Sc": "4 Al at 3.08 Å and 8 In at 3.08 Å [cuboctahedron]", "In": "4 In at 3.08 Å, 4 Sc at 3.08 Å and 4 Al at 3.08 Å [cuboctahedron]", "Al": "4 Sc at 3.08 Å and 8 In at 3.08 Å [cuboctahedron]"}, "lowest_mixture_of_other_formulas": [{"formula": "ScIn3", "space_group": "Pm-3m", "share_of_atoms": 0.667, "formation_energy_eV_per_atom": -0.396, "structure_is_from": "the Materials Project"}, {"formula": "ScAl3", "space_group": "Pm-3m", "share_of_atoms": 0.333, "formation_energy_eV_per_atom": -0.481, "structure_is_from": "the Materials Project"}], "energy_above_that_mixture_meV_per_atom": 57}, "structure": {"cell": {"a": 4.354, "c": 4.358}, "sites": [["Sc", "1a", 0, 0, 0], ["In", "2e", 0, 0.5, 0.5], ["Al", "1c", 0.5, 0.5, 0]], "relaxed_in": "r²SCAN", "before_relaxation": {"source": "a calculated one from the Alexandria database", "space_group": "P4/mmm", "cell": {"a": 4.391, "c": 4.399}, "sites": [["Sc", "1a", 0, 0, 0], ["In", "2e", 0, 0.5, 0.5], ["Al", "1c", 0.5, 0.5, 0]]}}, "notes_on_the_results": {"notes": ["No lower state came from starting with parallel or opposed spins."]}, "run_times": {"relaxation_and_ground_state": ["The learned potential PET-MAD, first guess at the structure, which DFT may not use (4 atoms): 13 s on 4 vCPUs (AMD EPYC).", "r²SCAN single point, 12 runs: from 4 s (4 atoms, 400 k-points, light settings) to 12 s (8 atoms, 180 k-points, spin-polarised, light settings) on 4 vCPUs (AMD EPYC), summing to 84 s.", "r²SCAN relaxation (4 atoms, 432 k-points, 5 steps): 8 s on 4 vCPUs (AMD EPYC).", "r²SCAN relaxation (4 atoms, 2,420 k-points, 5 steps): 10 s on 16 vCPUs (AMD EPYC).", "r²SCAN single point with band energies (4 atoms, 588 k-points, bands at 249 k-points): 12 s on 4 vCPUs (AMD EPYC).", "Together these used 10 vCPU-minutes."]}}